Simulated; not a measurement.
{"material": "amorphous SiO₂/largely crystalline HfO₂ with an oxide layer of 75% P and 25% Ta", "family": "dipole layers between amorphous silica and largely crystalline hafnia", "design": {"dopant": "Ta", "codopant": "P", "share": 75}, "added_cations_1e14_per_cm2": {"P": 5.44, "Ta": 1.81}, "method": "Learned potentials made this structure. NEP89 quenched the two films, and PET-MAD relaxed them, and then, with every mass set to 25 u, melted the middle of the stack at 5000 K, held it at 3200 K for 4.5 ps, cooled it to 1400 K in 9 ps and then to 100 K, and relaxed it. r²SCAN at 500 eV (PAW, Γ point, dipole correction) then relaxed it for up to 12 steps, towards 0.12 eV/Å. Atoms tagged 0 stayed where the potentials put them, and those tagged 2 moved as one body. The undoped stacks' and crystalline oxides' values were calculated beforehand in the DFT code, with the same PAW files. A threshold shift is the vacuum step of a blank, which is the same stack with a layer of HfO₂, less this stack's. In trials with P alone, no chain of bonds joined the silica to the hafnia in 3 of 16 cells. The shift of such a cell is that of two separate faces with the oxide between them, and not of a bonded gate stack.", "check_against_measurements": "This method missed its check: for six elements, differences between mean shifts were 0.32 V off, where 0.25 was allowed and predicting no change gives 0.44. That supports a large change's direction, and not its size. The other quantities are unchecked.", "limits": "There is no silicon channel, gate metal or fixed charge, and the layer was put at the interface by hand. The potentials have no explicit long-range electrostatics. PET-MAD's energies favour large dipoles more than r²SCAN's do, so it probably exaggerates differences between layers. The slab's free faces can set its gap. The melt's height is fixed by an assumed volume for each oxide, which the added thickness mostly repeats.", "note": "This is one small glass. Its step scatters from glass to glass by 0.6 to 1.2 V, depending on the layer, so only the mean of many is a prediction. A state's shares are as the DFT code divides it among the atoms, and another division would give other shares.", "zero_of_the_shifts": "The blank only adds HfO₂ to HfO₂, which should shift nothing, yet its vacuum step lies 0.26 ± 0.05 V from that of the stack with no layer, for an unknown cause. So the zero of these shifts is unsure by about that much, and those from the blank were mostly more negative than the measured ones.", "r2SCAN": {"vacuum_step_hafnia_less_silica_eV": -0.826, "slab_gap_eV": 3.296, "highest_filled_state_shares": {"O": 0.94, "Si": 0.0, "Hf": 0.01, "P": 0.04, "Ta": 0.01}, "lowest_empty_state_shares": {"O": 0.37, "Si": 0.0, "Hf": 0.05, "P": 0.02, "Ta": 0.56}, "threshold_shift_V": -0.758, "largest_force_left_eV_per_angstrom": 0.118, "dopants": {"P": {"effective_coordination_number": 3.77, "oxygen_bond_angstrom": 1.534, "share_of_its_oxygens_on_Si": 0.14, "share_of_its_oxygens_on_Hf": 0.32}, "Ta": {"effective_coordination_number": 5.26, "oxygen_bond_angstrom": 1.955, "share_of_its_oxygens_on_Si": 0.08, "share_of_its_oxygens_on_Hf": 0.33}}, "Si_O_Si_bridges": 46, "oxygens_on_one_Si": 4, "O_O_bonds": 0}, "structure_from_the_learned_potentials": {"cell_angstrom": [10.5, 10.5, 30.0], "elements": "O O Si O O O O Si O O O Si O O O Si O Si Si O O O O O O O Si O Si Si O O O Si O O Si O Si O Si O O O O Si O O Si O Si O O O O Si O O Si O O Si Si O O Si Si O Si Si O O O Hf O Hf O Hf Hf Hf Hf Hf O O O O O Hf O O O O O O O Hf O Hf O Hf O Hf O O Hf O Hf O Hf O O O Hf O O O O Hf O O O O O Hf O Hf Hf O O O Hf O Hf O O O O Hf O Hf O O O O O O O O P O P O O O P Ta O O O O Ta O O O P O P O O P O O", "tags": "0111011001111001111101001101100101010000011001100000110001111011000011011112221212222212111212112221222111221211112221221212112112111111222221211111111111111111111111111111", "positions_angstrom": [[8.967, 6.445, 8.154], [9.606, 0.638, 13.261], [1.203, 3.397, 11.871], [4.808, 6.737, 9.799], [9.405, 0.626, 8.04], [8.342, 6.269, 12.363], [9.05, 4.924, 10.191], [9.169, 3.607, 6.286], [5.308, 5.463, 5.327], [4.322, 4.147, 14.602], [7.533, 9.024, 12.457], [7.384, 7.486, 11.805], [3.183, 7.934, 11.575], [7.286, 8.563, 7.918], [1.901, 3.538, 7.567], [0.004, 0.518, 11.883], [7.27, 0.13, 9.316], [2.054, 4.348, 8.956], [8.873, 10.453, 9.363], [2.779, 9.766, 9.808], [4.008, 9.13, 7.407], [3.657, 4.648, 9.059], [6.119, 5.39, 7.759], [0.86, 5.498, 8.828], [3.132, 10.32, 12.572], [6.915, 1.223, 12.717], [3.455, 10.267, 8.403], [7.837, 3.66, 12.146], [2.497, 9.381, 11.352], [6.698, 5.622, 6.208], [3.082, 10.198, 5.245], [9.41, 0.614, 10.711], [2.336, 0.606, 7.579], [6.39, 10.198, 12.524], [7.866, 4.524, 5.86], [0.932, 1.802, 11.85], [9.377, 0.523, 6.414], [7.292, 7.122, 5.852], [1.704, 3.716, 5.965], [3.676, 7.601, 5.112], [1.979, 0.696, 5.984], [0.912, 9.661, 11.685], [5.806, 7.269, 12.108], [3.804, 6.419, 7.291], [4.608, 0.813, 8.925], [3.986, 4.17, 13.01], [6.316, 2.237, 10.388], [8.884, 2.026, 5.961], [8.414, 7.812, 8.829], [9.402, 3.874, 7.871], [4.685, 5.792, 8.482], [0.396, 0.261, 5.836], [1.653, 3.602, 10.313], [2.485, 3.618, 12.809], [2.661, 4.949, 5.402], [9.754, 5.168, 8.776], [0.123, 4.007, 5.603], [10.435, 4.377, 12.228], [6.592, 2.648, 11.943], [3.944, 5.563, 12.18], [7.639, 7.485, 10.219], [7.172, 8.71, 6.284], [8.93, 4.825, 11.794], [5.2, 3.297, 12.386], [8.358, 9.813, 5.915], [4.127, 9.036, 5.79], [3.829, 6.07, 5.709], [2.122, 2.226, 5.408], [4.417, 6.868, 11.385], [5.908, 0.751, 9.893], [5.762, 9.239, 5.618], [9.48, 8.936, 9.255], [9.115, 4.059, 19.489], [7.236, 3.283, 19.4], [2.04, 9.723, 19.459], [3.904, 9.414, 23.354], [0.402, 5.532, 24.834], [2.151, 1.577, 24.457], [3.836, 8.497, 19.501], [7.399, 4.17, 23.364], [5.68, 5.96, 20.783], [2.152, 6.829, 24.462], [9.142, 5.58, 22.882], [7.404, 7.978, 24.888], [9.14, 0.329, 22.87], [0.402, 7.975, 24.884], [3.942, 9.713, 21.193], [0.401, 4.166, 23.359], [5.634, 1.992, 19.255], [8.021, 0.435, 16.928], [5.695, 4.573, 19.396], [5.654, 8.299, 23.073], [3.954, 1.737, 21.054], [2.15, 5.579, 22.878], [0.573, 4.412, 21.087], [0.501, 8.322, 19.637], [7.399, 2.725, 24.886], [7.401, 9.416, 23.354], [9.148, 3.053, 23.07], [9.175, 5.652, 20.747], [9.151, 8.299, 23.07], [0.4, 9.415, 23.355], [7.396, 0.283, 24.828], [10.273, 8.467, 17.341], [7.165, 8.517, 19.397], [9.333, 6.273, 16.312], [9.147, 1.579, 24.456], [5.65, 3.053, 23.072], [2.193, 0.68, 20.8], [5.653, 5.582, 22.88], [1.45, 10.315, 16.981], [3.789, 4.444, 21.136], [0.502, 3.147, 19.398], [3.615, 0.989, 16.796], [3.903, 0.28, 24.827], [2.153, 3.05, 23.067], [0.402, 2.723, 24.879], [9.227, 0.487, 20.784], [5.649, 0.33, 22.868], [3.902, 7.974, 24.884], [7.39, 4.493, 21.262], [2.152, 8.3, 23.07], [7.558, 6.973, 20.697], [5.653, 6.829, 24.466], [5.618, 9.803, 19.236], [3.996, 3.179, 19.489], [5.649, 1.576, 24.457], [7.637, 1.722, 20.66], [2.28, 4.538, 18.842], [0.393, 0.282, 24.827], [5.681, 0.614, 20.751], [8.293, 2.033, 15.012], [2.205, 5.842, 20.732], [0.303, 9.612, 21.261], [0.369, 6.917, 21.063], [0.342, 1.702, 20.972], [7.398, 5.533, 24.844], [9.15, 6.83, 24.466], [3.898, 2.722, 24.886], [3.902, 4.166, 23.361], [2.148, 0.327, 22.874], [9.161, 9.623, 19.204], [3.901, 5.532, 24.836], [3.879, 6.999, 21.052], [0.138, 2.734, 14.328], [3.605, 9.027, 17.406], [6.027, 1.781, 15.879], [7.716, 2.858, 17.403], [7.453, 1.785, 16.364], [10.159, 0.557, 15.571], [2.928, 10.143, 16.672], [5.28, 9.9, 13.74], [3.098, 9.757, 15.051], [2.351, 3.434, 16.384], [3.856, 0.032, 13.912], [4.112, 2.776, 15.94], [5.522, 10.254, 11.143], [10.084, 1.376, 18.549], [2.162, 7.244, 19.245], [9.61, 6.775, 18.886], [9.951, 10.465, 17.373], [7.831, 7.915, 17.579], [7.402, 9.704, 21.19], [3.887, 1.488, 14.22], [1.696, 4.608, 17.208], [4.605, 3.509, 17.487], [9.754, 1.596, 14.513], [2.256, 2.067, 19.266], [1.913, 5.935, 16.655], [9.209, 7.229, 17.394], [5.525, 7.318, 19.223], [0.324, 4.017, 17.545]]}, "structure_after_r2SCAN": {"cell_angstrom": [10.5, 10.5, 30.0], "elements": "O O Si O O O O Si O O O Si O O O Si O Si Si O O O O O O O Si O Si Si O O O Si O O Si O Si O Si O O O O Si O O Si O Si O O O O Si O O Si O O Si Si O O Si Si O Si Si O O O Hf O Hf O Hf Hf Hf Hf Hf O O O O O Hf O O O O O O O Hf O Hf O Hf O Hf O O Hf O Hf O Hf O O O Hf O O O O Hf O O O O O Hf O Hf Hf O O O Hf O Hf O O O O Hf O Hf O O O O O O O O P O P O O O P Ta O O O O Ta O O O P O P O O P O O", "tags": "0111011001111001111101001101100101010000011001100000110001111011000011011112221212222212111212112221222111221211112221221212112112111111222221211111111111111111111111111111", "positions_angstrom": [[8.967, 6.445, 8.154], [9.776, 0.526, 13.244], [1.278, 3.316, 11.878], [4.861, 6.705, 9.808], [9.405, 0.626, 8.04], [8.433, 6.221, 12.361], [9.097, 4.895, 10.201], [9.169, 3.607, 6.286], [5.308, 5.463, 5.327], [4.508, 4.027, 14.574], [7.635, 8.972, 12.411], [7.46, 7.426, 11.805], [3.258, 7.857, 11.578], [7.286, 8.563, 7.918], [1.901, 3.538, 7.567], [0.108, 0.436, 11.831], [7.294, 0.092, 9.302], [2.052, 4.348, 8.961], [8.893, 10.434, 9.359], [2.84, 9.708, 9.806], [4.008, 9.13, 7.407], [3.652, 4.656, 9.049], [6.119, 5.39, 7.759], [0.86, 5.498, 8.828], [3.211, 10.223, 12.588], [7.022, 1.164, 12.685], [3.455, 10.267, 8.403], [7.902, 3.609, 12.13], [2.581, 9.303, 11.35], [6.698, 5.622, 6.208], [3.082, 10.198, 5.245], [9.462, 0.559, 10.711], [2.336, 0.606, 7.579], [6.498, 10.143, 12.477], [7.866, 4.524, 5.86], [1.044, 1.714, 11.752], [9.377, 0.523, 6.414], [7.292, 7.122, 5.852], [1.704, 3.716, 5.965], [3.676, 7.601, 5.112], [1.979, 0.696, 5.984], [0.994, 9.57, 11.646], [5.888, 7.208, 12.119], [3.804, 6.419, 7.291], [4.608, 0.813, 8.925], [4.088, 4.077, 13.001], [6.397, 2.194, 10.353], [8.884, 2.026, 5.961], [8.414, 7.812, 8.829], [9.402, 3.874, 7.871], [4.685, 5.792, 8.482], [0.396, 0.261, 5.836], [1.678, 3.598, 10.316], [2.586, 3.534, 12.786], [2.661, 4.949, 5.402], [9.754, 5.168, 8.776], [0.123, 4.007, 5.603], [10.49, 4.274, 12.244], [6.676, 2.584, 11.911], [4.047, 5.483, 12.191], [7.665, 7.446, 10.213], [7.172, 8.71, 6.284], [9.004, 4.765, 11.801], [5.266, 3.201, 12.328], [8.358, 9.813, 5.915], [4.127, 9.036, 5.79], [3.829, 6.07, 5.709], [2.122, 2.226, 5.408], [4.498, 6.798, 11.404], [5.931, 0.723, 9.87], [5.762, 9.239, 5.618], [9.498, 8.92, 9.234], [9.525, 3.881, 19.488], [7.648, 3.106, 19.394], [2.467, 9.547, 19.45], [4.333, 9.224, 23.325], [0.831, 5.343, 24.805], [2.58, 1.388, 24.428], [4.258, 8.314, 19.466], [7.828, 3.98, 23.335], [6.089, 5.767, 20.756], [2.581, 6.64, 24.433], [9.571, 5.39, 22.853], [7.833, 7.788, 24.86], [9.569, 0.14, 22.842], [0.831, 7.786, 24.856], [4.376, 9.525, 21.159], [0.83, 3.977, 23.33], [6.051, 1.818, 19.232], [8.346, 0.317, 16.897], [6.112, 4.394, 19.358], [6.084, 8.11, 23.044], [4.377, 1.548, 21.023], [2.58, 5.389, 22.85], [0.998, 4.224, 21.07], [0.923, 8.145, 19.585], [7.828, 2.535, 24.857], [7.83, 9.226, 23.325], [9.577, 2.864, 23.041], [9.587, 5.479, 20.721], [9.58, 8.11, 23.041], [0.83, 9.225, 23.326], [7.825, 0.093, 24.799], [10.674, 8.305, 17.295], [7.58, 8.326, 19.37], [9.711, 6.114, 16.281], [9.576, 1.389, 24.427], [6.079, 2.863, 23.044], [2.611, 0.504, 20.778], [6.082, 5.392, 22.851], [1.786, 10.193, 17.025], [4.221, 4.265, 21.11], [0.907, 2.973, 19.378], [3.97, 0.836, 16.775], [4.332, 0.09, 24.798], [2.582, 2.86, 23.038], [0.831, 2.533, 24.85], [9.639, 0.297, 20.776], [6.078, 0.14, 22.84], [4.331, 7.785, 24.855], [7.793, 4.303, 21.236], [2.581, 8.11, 23.041], [7.97, 6.779, 20.668], [6.082, 6.639, 24.438], [6.048, 9.622, 19.195], [4.41, 2.997, 19.465], [6.079, 1.386, 24.428], [8.052, 1.527, 20.635], [2.683, 4.368, 18.828], [0.823, 0.092, 24.798], [6.104, 0.425, 20.718], [8.635, 1.948, 15.014], [2.622, 5.663, 20.706], [0.71, 9.415, 21.222], [0.783, 6.73, 21.006], [0.743, 1.511, 20.928], [7.828, 5.343, 24.815], [9.58, 6.64, 24.437], [4.328, 2.532, 24.857], [4.331, 3.977, 23.332], [2.578, 0.138, 22.845], [9.567, 9.475, 19.16], [4.331, 5.342, 24.807], [4.292, 6.821, 21.019], [0.475, 2.552, 14.259], [3.952, 8.882, 17.364], [6.363, 1.657, 15.823], [8.045, 2.739, 17.373], [7.779, 1.666, 16.34], [10.49, 0.399, 15.521], [3.251, 10.007, 16.669], [5.41, 9.788, 13.689], [3.298, 9.634, 15.048], [2.674, 3.238, 16.4], [4.002, -0.076, 13.89], [4.437, 2.635, 15.912], [5.579, 10.222, 11.126], [10.453, 1.25, 18.471], [2.58, 7.064, 19.214], [9.986, 6.625, 18.852], [10.277, 10.316, 17.34], [8.234, 7.787, 17.527], [7.825, 9.504, 21.158], [4.059, 1.379, 14.198], [2.076, 4.453, 17.205], [4.957, 3.353, 17.456], [10.055, 1.45, 14.49], [2.66, 1.895, 19.258], [2.331, 5.766, 16.64], [9.605, 7.082, 17.352], [5.944, 7.134, 19.199], [0.692, 3.909, 17.556]]}, "run_times": ["melt and quench of 2 cells with the learned potential PET-MAD, 64 runs (172 atoms): 2,113 to 5,304 s each on 4 vCPUs (AMD EPYC, Intel Xeon).", "r²SCAN relaxation, 128 runs (172 atoms): 117 to 1,075 s each on 16 vCPUs (AMD EPYC, Intel Xeon).", "HSE06 single point, 4 runs (172 atoms): 440 to 732 s each on 16 vCPUs (AMD EPYC, Intel Xeon)."]}